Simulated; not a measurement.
{"series": "Pt adatoms on metals' bcc (211) faces", "what_changes": "the substrate's metal", "about": "These values are gathered from the members' own records, and the series may have further members that aren't given here. A pair of members is compared in the methods that have both. The methods disagree on it if two put it in opposite orders, each by more than any stated margin, and it's otherwise too close to tell if one is within that margin. Signs are counted likewise. A percentage is null where the mean size is within the margin. Agreement between methods doesn't show that they're right.", "quantities": [{"quantity": "barrier for hopping, in the easiest direction, in eV", "methods_and_checks": ["Plane-wave PAW in the DFT code. Sites and paths were searched on a learned potential that was corrected to each member's first method, and were converged in every semilocal one, while any hybrid's values are single points. A barrier for hopping is the highest saddle on the lowest route that was found from the adatom's lowest site to a copy of it, less that site's energy. On flat faces, mostly of metals, r²SCAN+rVV10's barriers have a median error of 26% against 87 measurements, which misses our mark of 20%."], "members": [{"member": "Mo(211)", "note": "Its own record lists a doubt.", "r²SCAN+rVV10": 0.42, "PBEsol": 0.398, "RPBE": 0.326}, {"member": "W(211)", "note": "Its own record lists a doubt.", "PBEsol": 0.454, "r²SCAN+rVV10": 0.464, "RPBE": 0.376}], "agreement": {"margin": 0.02, "all methods": {"on_each_member's_sign": {"agree": 2, "disagree": 0}, "on_each_pair's_order": {"agree": 1, "disagree": 0}}, "PBEsol against r²SCAN+rVV10": {"on_each_member's_sign": {"agree": 2, "disagree": 0}, "on_each_pair's_order": {"agree": 1, "disagree": 0}, "mean_difference": -0.016, "mean_absolute_difference_as_percent_of_the_mean_size": 3.6, "mean_absolute_difference_in_changes_between_members_as_percent_of_their_mean_size": 27.3}, "RPBE against r²SCAN+rVV10": {"on_each_member's_sign": {"agree": 2, "disagree": 0}, "on_each_pair's_order": {"agree": 1, "disagree": 0}, "mean_difference": -0.091, "mean_absolute_difference_as_percent_of_the_mean_size": 20.6, "mean_absolute_difference_in_changes_between_members_as_percent_of_their_mean_size": 13.6}}}, {"quantity": "adsorption energy, in eV", "methods_and_checks": ["Plane-wave PAW in the DFT code. Sites and paths were searched on a learned potential that was corrected to each member's first method, and were converged in every semilocal one, while any hybrid's values are single points. An adsorption energy is from the clean slab and the free atom, and is negative where the atom binds. Against 26 measured adsorption energies of metal atoms, nearly all on metals, r²SCAN+rVV10's median error is 26% (0.53 eV; always guessing the measured median gives 15%), and it binds too strongly in 21. That misses our mark of 10%."], "members": [{"member": "Mo(211)", "note": "Its own record lists a doubt.", "r²SCAN+rVV10": -6.984, "PBEsol": -7.271, "RPBE": -5.903}, {"member": "W(211)", "note": "Its own record lists a doubt.", "PBEsol": -7.411, "r²SCAN+rVV10": -7.125, "RPBE": -6.021}], "agreement": {"margin": 0.02, "all methods": {"on_each_member's_sign": {"agree": 2, "disagree": 0}, "on_each_pair's_order": {"agree": 1, "disagree": 0}}, "PBEsol against r²SCAN+rVV10": {"on_each_member's_sign": {"agree": 2, "disagree": 0}, "on_each_pair's_order": {"agree": 1, "disagree": 0}, "mean_difference": -0.286, "mean_absolute_difference_as_percent_of_the_mean_size": 4.1, "mean_absolute_difference_in_changes_between_members_as_percent_of_their_mean_size": 0.7}, "RPBE against r²SCAN+rVV10": {"on_each_member's_sign": {"agree": 2, "disagree": 0}, "on_each_pair's_order": {"agree": 1, "disagree": 0}, "mean_difference": 1.09, "mean_absolute_difference_as_percent_of_the_mean_size": 15.5, "mean_absolute_difference_in_changes_between_members_as_percent_of_their_mean_size": 16.3}}}]}